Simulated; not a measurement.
{"formula": "Ga7AlO12", "space_group": "P-1", "property": "point defect", "of": {"defect": "Mg on Al's site"}, "method": {"name": "DD-RSH-CAM supercell at one k-point, with the atoms held where r²SCAN left them after a search in PBEsol, and corrected for its size", "program": "VASP 6.6.1, with our DFT code for the band gap and the permittivities, and pydefect 0.10.1 for the correction", "known_error": "Four deep acceptors' levels were 0.4 to 1.2 eV deeper than measured."}, "notes": ["Charges from +1 to −1 were calculated, in a supercell of 120 atoms whose images lie 9.7 Å apart. There, at one mean-value k-point, away from Γ, VASP relaxed seven defect structures with PBEsol, and then, with r²SCAN, the best at each charge that the defect held. A relaxation stops, often at its first step in the second functional, once it is predicted to gain under 4 meV more in the first or 8 meV in the second, and that gain is counted. One that runs out of steps may have up to 50 meV left. The size correction (after Kumagai and Oba) uses a static permittivity of 9.6 to 12.1 by axis.", "VASP then ran DD-RSH-CAM on four of the defect's structures and on the perfect cell, with the atoms held. Those are the states that were stable in r²SCAN or might become so, and the hybrid hasn't tested any other charge. The valence-band top is the perfect cell's highest level, moved by r²SCAN's step from its k-point to the true top, and the gap of 6.0 eV is DD-RSH-CAM's by our DFT code. DD-RSH-CAM's share of exact exchange falls from 100% at short range to 27% at long range, which is the inverse of the crystal's electronic permittivity, and is half way between at 0.3 Å.", "This Mg has no valence electron left to give once the defect's charge is −1, so at +1 the further holes are on the host's atoms, some of which may have formed a new bond. Only the nearest neighbours are listed, so longer bonds may be left out.", "The remaining notes are on the crystal's structure and ground state.", "The gap in r²SCAN is typically 20 to 30% too narrow, by our tests."], "caution": "Some of these results are doubtful; see the notes after them.", "values": {"host_band_gap_eV": 5.95, "stable_charges": [1, 0, -1], "further_charges_may_be_stable": true, "transition_levels": [{"charges": "+1/0", "above_valence_band_eV": 0.68, "below_conduction_band_eV": 5.27}, {"charges": "0/-1", "above_valence_band_eV": 1.96, "below_conduction_band_eV": 3.99}]}, "structure": {"cell": {"a": 7.48, "b": 7.593, "c": 8.363, "alpha": 72.73, "beta": 75.3, "gamma": 67.4}, "sites": [["Ga", "2i", 0.0273, 0.291, 0.2881], ["Ga", "2i", 0.0935, 0.0899, 0.7048], ["Ga", "2i", 0.1635, 0.6586, 0.0444], ["Ga", "2i", 0.2259, 0.4576, 0.4614], ["Ga", "2i", 0.2768, 0.0415, 0.0368], ["Ga", "2i", 0.3427, 0.8434, 0.4545], ["Ga", "2i", 0.4102, 0.4113, 0.7969], ["Al", "2i", 0.4709, 0.21, 0.2102], ["O", "2i", 0.0376, 0.3103, 0.5267], ["O", "2i", 0.0516, 0.276, 0.0557], ["O", "2i", 0.1235, 0.8831, 0.618], ["O", "2i", 0.1249, 0.8677, 0.1315], ["O", "2i", 0.197, 0.4721, 0.6954], ["O", "2i", 0.2207, 0.4358, 0.2195], ["O", "2i", 0.2924, 0.0622, 0.2753], ["O", "2i", 0.3099, 0.0189, 0.8047], ["O", "2i", 0.3752, 0.6338, 0.3697], ["O", "2i", 0.3802, 0.6229, 0.878], ["O", "2i", 0.4496, 0.2231, 0.4359], ["O", "2i", 0.4619, 0.1936, 0.9779]], "relaxed_in": "r²SCAN", "starting_structure": "an ordered model of a disordered alloy, made by putting other elements into a structure from the Materials Project or the Crystallography Open Database and relaxing it with the learned potential PET-OMat"}, "ground_state": {"method": "r²SCAN", "program": "our DFT code", "energy_above_hull_meV_per_atom": 2, "magnetic_order": "none"}, "notes_on_the_results": {"notes": ["As the Fermi level rises through the gap, the defect's charge goes from +1 to 0, then −1. (+1/0) lies 0.68 eV above the valence-band top and 5.27 eV below the conduction-band bottom. (0/−1) lies 1.96 eV above the valence-band top and 3.99 eV below the conduction-band bottom.", "Counting from the valence-band top, the study from r²SCAN's energies, in HSE06's gap of 4.4 eV, has (0/−1) at 1.25 eV. That puts (0/−1) 3.13 eV below HSE06's conduction-band bottom. That study's energy at a charge of 0 isn't plain r²SCAN's, whose self-interaction tends to spread a carrier. The trapped hole's energy is taken from its orbital, as calculated in the same structure without that carrier.", "At a charge of −1, it has 6 O at 1.97 to 2.12 Å, where Al had 6 O at 1.87 to 2.00 Å. At a charge of 0, with one unpaired electron and 77% of the atoms' spin on one O, it has 6 O at 2.00 to 2.10 Å, where Al had 6 O at 1.87 to 2.00 Å. At a charge of +1, it has 6 O at 1.94 to 2.11 Å, where Al had 6 O at 1.87 to 2.00 Å, and lies 0.3 Å off the site, and 2 O atoms have moved 0.7 Å off their sites.", "At a charge of +1, DD-RSH-CAM leaves a force of 1.4 eV/Å, net of any in the perfect cell, on an atom, so that state might gain up to some tenths of an eV by relaxing. With self-interaction taken out, the study in r²SCAN traps a hole 1.25 eV from the valence-band top, at a charge of 0. Methods can differ by half an eV or more on such a carrier, even on one structure.", "No starting structure put a second hole into the first one's distortion, so a state with two may lie lower than any here, which would deepen its level or add one.", "In the study in r²SCAN, the last hole at a charge of +1 is bound hardly more deeply, if at all, than one that traps itself in the perfect crystal, which gains 0.63 eV with its self-interaction avoided. So it may belong or pass to the host, and that charge may not be stable. In our tests on nine oxides of Zn, Cd or main-group metals, DD-RSH-CAM's gap was always wider than the measured one, by 0.7 eV on average. So this gap may be too wide, and levels may lie nearer one edge or both than is given."]}, "run_times": {"this_property": ["Our DFT code, r²SCAN DFPT permittivity and Born charges with their ground state (40 atoms, 3×3×3 k-mesh, further k-points of its own for the field's response): 1.9 min on 16 vCPUs (AMD EPYC).", "Our DFT code, RPA@r²SCAN dielectric matrix at one q-point with its ground state (40 atoms, 2 k-points, 1,725 empty bands, 150 eV screening cutoff): 46 s on 16 vCPUs (AMD EPYC).", "Our DFT code, DD-RSH-CAM single point (40 atoms, 18 k-points): 4.1 min on 16 vCPUs (AMD EPYC).", "Our DFT code, DD-RSH-CAM's screened stand-in single point with band energies (40 atoms, 18 k-points, bands at 1 k-point): 4.5 min on 16 vCPUs (AMD EPYC).", "Our DFT code, r²SCAN single point (40 atoms, 3×3×3 k-mesh): 16 s on 4 vCPUs (AMD EPYC 9R45).", "Our DFT code, HSE06 single point with band energies (40 atoms, 18 k-points, bands at 1 k-point): 4.1 min on 16 vCPUs (AMD EPYC).", "Our DFT code, r²SCAN single point with band energies (40 atoms, 48 k-points, bands at 4 k-points): 19 s on 16 vCPUs (AMD EPYC).", "Our DFT code, r²SCAN DFPT Γ-point phonons, permittivity and Born charges with their ground state (40 atoms, 3×3×3 k-mesh, further k-points of its own for the field's response): 4.3 min on 16 vCPUs (AMD EPYC).", "pydefect, finite-size charge corrections, 17 runs: 1 to 6 s each on 4 vCPUs, summing to 49 s.", "Its runs, timed or not, include those on the perfect crystal, and the semilocal search for the defect's structures."]}}